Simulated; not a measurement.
{"step": "Si2H6* → 2 SiH3*", "covered_by": "acac*, 3 in the cell, or 1.9 a nm²", "abbreviations": {"acac": "acetylacetonate, C5H7O2"}, "face": "Ir(111)", "about": "Part of a network of reactions for the thermal atomic layer deposition of Ir on itself. The slab was cut from the crystal at rev-vdW-DF2's lattice (a = 3.859 Å), and is 11.1 Å thick, with its lowest 67% of atoms held. In rev-vdW-DF2's tests of this slab with Cl, CO and an adatom, a finer k-mesh than the energies' moved an energy of adsorption by up to 0.02 eV (1.0%), a wider cell (where the site was the same) by 0.05 eV (2.3%), and more held layers by 0.06 eV (2.9%), where the percentages are of those energies' mean size.", "method": "Plane-wave PAW DFT in our DFT code. rev-vdW-DF2 made the structures and vibrations, from starts that learned potentials proposed, and r²SCAN+rVV10, optB88-vdW and RPBE are single points on those structures. optB88-vdW is close kin to rev-vdW-DF2, so their agreement shows little. RPBE has no dispersion, so it binds large fragments too weakly, to the slab and to each other. A star marks what is adsorbed. Energies are electronic, with no zero-point energy unless they say so. PET-MAD ran with D3 dispersion. The slab is Ir150, with its lowest 100 atoms held, in a cell of 1.61 nm² by 32.5 Å, with a dipole correction. Its k-mesh is 2×2 shifted for structures and 3×3 shifted for energies, which are extrapolated from a Gaussian smearing of 0.2 eV. Each energy had a search for lower electronic states. rev-vdW-DF2's also tested for a magnet, and the other methods have spin only where it found one. In a bond or a structure the slab's atoms are marked (s) and the layer's (l), and z is from the slab's highest atom under the layer alone. Atoms count as bonded within 1.22 times the sum of their covalent radii plus 0.1 Å, and hollows of different stacking aren't told apart. Wavenumbers are with the slab held still, so by the reduced mass the stretch of a bond to one of its atoms is too low, by up to about half where that atom is much the lighter. The layer is held still too, so the stretch of a heavy atom's bond to one of its light atoms can be several times too low. The layer's copies are spectators, and whatever the equation names is added to them. Every structure has that same count, which stay whole on the slab but are arranged anew, and its energy is taken against the layer alone, as its own search arranged it, which needn't be the lowest way. What is added can squeeze the spectators into the rest of a small cell, which can cost more than on a wide face at this coverage. Only a metal atom that is added, bare or in a complex, may bond to spectators, and not if one of its ligands is their like. Any other bond to one counts as another species, and so as another step. Whether such a layer would form, or last at a process's temperature, isn't tested here. Each reactant and product is at its lowest found, in a cell of its own with the whole layer. But Si2H6* was sought by landing the free molecule, so a lower form may lie behind a barrier. A path may pass through such a form, and the values still count from the given one.", "the_layer_alone_in_rev-vdW-DF2": {"copies_by_their_bonds": {"C to 1 Ir (×2); O to 1 Ir (×2)": 3}}, "search": "The learned potential PET-MAD began 36 scans and 80 guesses with the bonds half made, and refined the lowest.", "known_errors": ["Against 15 barriers of small molecules on Ru, Rh, Ir and NiAl, derived from measurements (three are those of functionals that match molecular beams, one of them RPBE), the mean absolute error was 0.41 eV (46% of the mean size) in rev-vdW-DF2, 0.50 (55%) in r²SCAN+rVV10, 0.35 (39%) in optB88-vdW and 0.16 (18%) in RPBE. On average rev-vdW-DF2 put the 7 from the gas 0.56 eV (77%) too low, the 5 splittings on the surface 0.29 eV (31%) too low and the 3 recombinations 0.28 eV (22%) too high. In rev-vdW-DF2, 29 differences between them of over 0.2 eV (0.87 on average) were 58% off, and 86% had the right sign. So rev-vdW-DF2 missed our pass mark (0.2 eV and 25%, with differences under 50% off and 85% right in sign). RPBE met it. Trends between faces are barely tested. No measured case had a halogen, a precursor or a large ligand, or was on Mo or a silicide.", "That check is of clean faces. Among spectators only two values were checked, water's binding among O on Ru and CO's barrier to burning among O on Rh (with 0.44 of a layer, against the measured 0.5), and the mean absolute error was 0.18 eV (20% of the mean size) in rev-vdW-DF2, 0.33 (37%) in r²SCAN+rVV10, 0.18 (21%) in optB88-vdW and 0.27 (30%) in RPBE. These are too few for a pass.", "A lower arrangement may exist. A fragment that is no step's reactant has seldom had such a start.", "Of 161 random states and tops on covered faces, a search twice as long from another seed found one lower by over 0.1 eV for 29 (18%), by 1.12 eV at most, and only a higher one for 25. It found one for 1 of the 2 that had none.", "In 14 random cases with no spin in the narrower cells, VASP's r²SCAN+rVV10 gave the saddles' heights over their two ends within 0.008 eV of this program's on average (1.0% of their mean size), and 0.04 eV at worst."], "outcome": "Its barrier is unknown, which doesn't show that the step is slow. The search with the potential found no path from these reactants to these products. That may mean that the layer leaves it no room or reacts with it, or only that the search failed.", "reaction_energy_eV": {"covered": {"rev-vdW-DF2": -3.85, "r²SCAN+rVV10": -4.51, "optB88-vdW": -3.54, "RPBE": -2.78, "range": "1.73 eV, 47% of their mean size (0.97 eV without RPBE)", "signs": "agree"}}, "doubts": ["Some of these results are doubtful; see the notes after them."], "notes_on_the_results": {"doubts": ["In rev-vdW-DF2 3 of 4 starts of Si2H6* didn't stay as they were. The lowest of those became SiH3Si* + 3 H*, 3.02 eV below the given state, which may be short-lived.", "On PET-MAD 51 of 56 starts of Si2H6* broke up, so it may split where it reaches the slab, as most of those starts put it in a ready hole in the layer. Its state is only the lowest that stayed whole.", "SiH3* is 0.10 eV higher in rev-vdW-DF2 in the lowest pose found with no bond past the usual limit."]}, "run_times": ["a search for a fragment's layers with the learned potential PET-MAD (276 atoms): 7,503 s on 16 vCPUs (AMD EPYC).", "anneals by molecular dynamics, and relaxations with a learned potential, and not DFT (192 atoms): 112 s on one shared H100.", "relaxations with a learned potential, and not DFT (192 atoms): 3 s on one shared H100.", "rev-vdW-DF2 relaxation of a slab in our DFT code, 4 runs (192 atoms): 478 to 902 s each on 16 vCPUs (AMD EPYC).", "a run of our DFT code that needed more memory (192 atoms): 279 s on 16 vCPUs (AMD EPYC).", "rev-vdW-DF2 single point on a slab in our DFT code, with a search for lower electronic states (192 atoms): 841 s on 32 vCPUs (AMD EPYC).", "a search for a fragment's poses with the learned potential PET-MAD (158 atoms): 569 s on 16 vCPUs (AMD EPYC).", "a search for a fragment's poses among spectators with the learned potential PET-MAD (200 atoms): 1,471 s on 16 vCPUs (AMD EPYC).", "a search for a step's saddles with the learned potential PET-MAD (200 atoms): 3,107 s on 16 vCPUs (Intel Xeon)."]}